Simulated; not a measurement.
{"formula": "La3S5", "space_group": "P6_3/mcm", "property": "band gap", "method": {"name": "HSE06, without phonons or spin–orbit coupling", "program": "dft", "known_error": "In our tests HSE06 closed several narrow gaps, of up to 0.3 eV, and an optical one of 0.75 eV. A zero can also be false where the real crystal has a lower symmetry."}, "notes": ["The calculation keeps the crystal's symmetry, so it could miss a gap that needs orbitals or charges to order, or atoms to pair."], "structure": {"cell": {"a": 8.747, "c": 5.788}, "sites": [["La", "6g", 0.362, 0, 0.25], ["S", "4d", "1/3", "2/3", 0], ["S", "6g", 0.7188, 0, 0.25]], "relaxed_in": "r²SCAN", "starting_structure": "a calculated one from the Alexandria database"}, "values": {"band_gap_eV": 0.0}, "ground_state": {"method": "r²SCAN", "program": "dft", "energy_above_hull_meV_per_atom": 69, "band_gap_eV": 0.0, "magnetic_order": "none"}, "run_times": {"this_property": ["HSE06 single point with band energies (16 atoms, 45 k-points, bands at 7 k-points): 32 s on 16 vCPUs (AMD EPYC)."]}}